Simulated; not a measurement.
{"material": "Ti₂N on AlGaSb₂(110)", "family": "metallic compounds on III–V and II–VI semiconductors", "design": {"semiconductor": "AlGaSb2", "face": "(110)", "contact": "Ti2N"}, "name": "Ti₂N on AlGaSb₂(110)", "semiconductor": "AlGaSb2", "semiconductor_face": "(110)", "contact": "Ti2N", "contact_structure": "relaxed from COD 1100031", "contact_space_group": "P4_2/mnm", "spin": "none, so any magnetic order is left out", "terminating_element": null, "segregated_element": null, "method": "Periodic cells of alternating semiconductor and contact, each with two interfaces and its own orientation of the contact, which takes the strain. The learned potential PET-MAD chose each cell's endings and arrangement. Our DFT code then relaxed all but the semiconductor's middle in r²SCAN (PAW, 480 eV). A barrier joins r²SCAN's Fermi level to the bulk's HSE06 band edges through the electrostatic potential in that middle, with spin–orbit coupling in the valence edge. It and the interface energy are means of the cell's two interfaces. The interface energy is against the bulk semiconductor and the strained contact, whose strain energy is the learned potential's, at the chemical potentials given, which are in the middle of any range that is left free, and against the pure element for any added atoms. That with no reservoir has each cell at the potentials that favour it least, of those that the two crystals allow with the difference between the two mixed elements held as given. A relaxation has settled once its forces are under 0.12 eV/Å and the next step promises under 0.03 eV, or once they are under 0.35 eV/Å and two steps have gained under 0.03 eV.", "check_against_measurements": {"summary": "This method failed its comparison with measurements on such contacts. Against 47 published barriers of cleanly laid contacts on III–V crystals, nearly all pure metals and two on an antimony-covered face, it was 0.30 eV off (root mean square), and 0.19 eV too low on average. The difference between two contacts on one crystal was 0.22 eV off, which is worse than the 0.17 eV of predicting none, though the difference between two semiconductors under one metal did beat that. These compounds, the ordered alloys and interface energies are unchecked. So these values are this method's, and aren't known to be a real contact's.", "properties": {}}, "notes": ["with one cell, the barrier is that of the arrangement found, and another search could give a different one", "every interface is clean and at 0 K; the search lets the outer 3 to 4 Å of each crystal mix, which for a reactive metal can take up most or all of the contact, as that may be only 11 Å thick", "the search is short and can miss the lowest arrangement, and the barriers have no image lowering or band bending", "the k-mesh is shifted to leave out the zone's centre, so states at a band's very edge aren't sampled; a negative barrier means that the Fermi level lies in the band, and its size is rough", "VASP supplied the band edges' small steps from the k-mesh to the true extrema, and the spin–orbit shift", "the two mixed elements' chemical potentials differ as the energies of formation of AlSb and GaSb do, or as nearly as the contact allows", "AlGaSb₂ is an ordered crystal, which stands for the alloy with equal parts", "a parent compound's calculated gap is 0.2 to 0.4 eV too narrow, so this crystal's is probably narrower than the real alloy's"], "electron_barrier_eV": 0.51, "hole_barrier_eV": 0.34, "hse06_band_gap_eV": 0.85, "interface_energy_J_per_m2": 0.86, "interface_energy_with_no_reservoir_J_per_m2": 1.54, "values_are": "means over the cells", "cells_without_a_result": 0, "barrier_standard_error_eV": 0.14, "barrier_standard_error_is": "from the 0.14 eV by which such a contact's cells usually scatter", "chemical_potentials_against_the_elements_eV": {"Al": -0.3, "Ga": -0.23, "Sb": -0.23, "Ti": -1.1, "N": -2.2}, "cells": [{"contact_face": "(110)", "contact_strains_percent": [4.8, -2.9], "area_angstrom2": 107.2, "formula": "Al25Ga29N31Sb53Ti70", "electron_barrier_eV": 0.51, "hole_barrier_eV": 0.34, "interface_energy_J_per_m2": 0.86, "k_mesh": [4, 2, 1], "largest_force_eV_per_angstrom": 0.101, "relaxation_settled": true, "thickest_mixed_layer_angstrom": 0.0, "contact_atoms": 101, "contact_atoms_over_3.6_angstrom_from_the_semiconductors": 60, "structure_from_the_learned_potential": {"lattice_angstrom": [[4.358, 6.152, 0.0], [-13.075, 6.152, 0.0], [3.221, -6.202, 40.336]], "species": ["Ti", "Ti", "Ti", "Ti", "Ti", "N", "N", "N", "N", "Ti", "N", "N", "Ti", "N", "Ti", "N", "N", "Ti", "N", "Ti", "Ti", "Ti", "Ti", "Ti", "Ti", "N", "Ti", "Ti", "Ti", "Ti", "Ti", "Ga", "Sb", "Ga", "Sb", "Ga", "Ga", "Sb", "Sb", "Sb", "Sb", "Al", "Sb", "Sb", "Al", "Al", "Sb", "Al", "Ga", "Sb", "Ga", "Sb", "Sb", "Ga", "Ga", "Sb", "Sb", "Al", "Sb", "Al", "Sb", "Al", "Sb", "Al", "Ga", "Sb", "Ga", "Sb", "Ga", "Sb", "Ga", "Sb", "Sb", "Al", "Sb", "Al", "Sb", "Al", "Sb", "Al", "Ga", "Sb", "Ga", "Sb", "Ga", "Sb", "Ga", "Sb", "Sb", "Al", "Sb", "Al", "Sb", "Al", "Sb", "Al", "Ga", "Sb", "Ga", "Sb", "Ga", "Sb", "Ga", "Sb", "Sb", "Al", "Al", "Sb", "Sb", "Al", "Al", "Sb", "Ga", "Sb", "Sb", "Ga", "Ga", "Ga", "Sb", "Sb", "Al", "Sb", "Al", "Sb", "Sb", "Al", "Al", "Sb", "Sb", "Sb", "Sb", "Ga", "Ga", "Al", "Sb", "Ga", "Ga", "Ga", "Ti", "Ti", "Ti", "Ti", "Ti", "Ti", "Ti", "Ti", "Ti", "Ti", "N", "N", "N", "N", "N", "Ti", "Ti", "Ti", "Ti", "Ti", "N", "N", "N", "N", "N", "Ti", "Ti", "Ti", "Ti", "Ti", "Ti", "Ti", "Ti", "Ti", "Ti", "Ti", "Ti", "Ti", "Ti", "Ti", "Ti", "Ti", "Ti", "Ti", "Ti", "N", "N", "N", "N", "N", "N", "N", "N", "N", "N", "Ti", "Ti", "Ti", "Ti", "Ti", "Ti", "Ti", "Ti", "Ti", "Ti", "Ti", "Ti", "Ti", "Ti", "Ti"], "cartesian_positions_angstrom": [[-2.818, 4.011, -15.793], [-1.051, 1.551, -15.862], [-4.545, 6.474, -15.827], [-6.266, 8.926, -15.858], [-8.021, 11.396, -15.857], [-5.923, 10.924, -15.604], [-4.689, 2.871, -15.617], [-12.024, 7.236, -15.592], [-4.173, 8.462, -15.592], [-8.205, 4.301, -15.371], [-0.712, 3.537, -15.559], [-2.429, 5.996, -15.556], [-9.933, 6.76, -15.411], [-8.103, 7.865, -15.555], [-2.108, 7.974, -15.36], [1.476, 6.64, -15.529], [-9.849, 10.327, -15.525], [1.382, 3.075, -15.357], [-6.356, 5.37, -15.514], [-0.324, 5.521, -15.334], [-7.114, 6.719, -14.185], [-8.847, 9.181, -14.147], [-5.257, 4.206, -14.146], [2.469, 5.529, -14.151], [-3.639, 1.847, -14.112], [-3.159, 3.804, -13.691], [-6.263, 10.617, -13.608], [-12.413, 6.97, -13.606], [-4.432, 8.262, -13.565], [-1.191, 3.288, -13.567], [-2.799, 5.713, -13.549], [-0.147, 5.696, -12.631], [1.667, 3.302, -12.51], [-7.856, 4.536, -12.608], [-9.701, 6.864, -12.567], [-5.242, 6.026, -12.186], [-8.614, 11.071, -12.059], [-1.76, 8.141, -12.364], [-6.733, 8.428, -11.962], [-1.724, 1.155, -11.871], [-4.355, 4.678, -9.939], [-2.131, 3.084, -9.904], [-0.11, 4.847, -9.895], [-8.601, 4.536, -9.865], [-6.437, 3.022, -9.783], [2.03, 3.276, -9.734], [-8.729, 10.668, -9.468], [-6.487, 9.278, -9.494], [-4.3, 6.077, -7.666], [-10.901, 7.69, -7.693], [-8.689, 6.127, -7.686], [-2.234, 1.613, -7.66], [-2.175, 7.67, -7.607], [-0.019, 6.185, -7.593], [-0.05, 0.129, -7.527], [-6.475, 7.577, -7.53], [-8.716, 4.62, -5.448], [-6.537, 9.228, -5.448], [-4.358, 4.62, -5.448], [-6.537, 3.076, -5.448], [-8.716, 10.772, -5.448], [2.179, 3.076, -5.448], [0.0, 4.62, -5.448], [-2.179, 3.076, -5.448], [-8.716, 6.152, -3.269], [-6.537, 7.684, -3.269], [-4.358, 6.152, -3.269], [-2.179, 7.684, -3.269], [4.358, 6.152, -3.269], [-10.896, 7.684, -3.269], [0.0, 6.152, -3.269], [-2.179, 1.532, -3.269], [-8.716, 4.62, -1.09], [-6.537, 9.228, -1.09], [-4.358, 4.62, -1.09], [-6.537, 3.076, -1.09], [-8.716, 10.772, -1.09], [2.179, 3.076, -1.09], [0.0, 4.62, -1.09], [-2.179, 3.076, -1.09], [-8.716, 6.152, 1.09], [-6.537, 7.684, 1.09], [-4.358, 6.152, 1.09], [-2.179, 7.684, 1.09], [4.358, 6.152, 1.09], [-10.896, 7.684, 1.09], [0.0, 6.152, 1.09], [-2.179, 1.532, 1.09], [-8.716, 4.62, 3.269], [-6.537, 9.228, 3.269], [-4.358, 4.62, 3.269], [-6.537, 3.076, 3.269], [-8.716, 10.772, 3.269], [2.179, 3.076, 3.269], [0.0, 4.62, 3.269], [-2.179, 3.076, 3.269], [-8.716, 6.152, 5.448], [-6.537, 7.684, 5.448], [-4.358, 6.152, 5.448], [-2.179, 7.684, 5.448], [4.358, 6.152, 5.448], [-10.896, 7.684, 5.448], [0.0, 6.152, 5.448], [-2.179, 1.532, 5.448], [-4.354, 4.61, 7.642], [-6.571, 9.226, 7.625], [-10.894, 9.242, 7.595], [-8.73, 10.79, 7.655], [-8.716, 4.563, 7.585], [-2.167, 9.219, 7.607], [-2.176, 3.059, 7.657], [-0.006, 4.617, 7.632], [-4.407, 6.184, 9.794], [-6.575, 7.68, 9.811], [-10.824, 7.615, 9.7], [0.021, 0.057, 9.83], [-0.028, 6.203, 9.776], [-8.68, 6.066, 9.752], [-2.221, 7.694, 9.784], [-2.198, 1.555, 9.901], [2.282, 3.174, 11.674], [-8.664, 10.838, 12.028], [-6.576, 9.183, 12.016], [-4.438, 4.757, 12.039], [0.03, 4.548, 11.848], [-2.291, 3.219, 12.009], [-2.093, 9.199, 11.966], [-8.73, 4.598, 12.016], [-6.546, 7.702, 14.437], [-10.798, 8.529, 14.198], [-1.629, 7.485, 14.073], [-4.722, 5.143, 14.772], [0.665, 5.039, 14.373], [-8.25, 10.305, 14.793], [-2.746, 2.783, 14.714], [-9.1, 5.957, 14.38], [3.25, 6.457, 15.021], [-7.566, 3.614, 14.809], [-5.632, 10.056, 15.803], [-1.901, 5.32, 15.798], [-11.535, 6.446, 15.821], [-3.958, 7.499, 15.802], [-0.096, 2.762, 15.819], [-8.891, 7.998, 16.385], [-5.436, 3.001, 16.388], [0.665, 6.727, 16.388], [-7.05, 5.59, 16.392], [2.404, 4.264, 16.421], [-4.428, 1.901, 17.778], [-9.673, 9.281, 17.792], [-7.926, 6.838, 17.773], [-6.16, 4.365, 17.763], [1.657, 5.598, 17.801], [-2.589, 2.997, 17.601], [-9.753, 5.752, 18.058], [-7.863, 10.404, 17.612], [-3.651, 9.432, 17.972], [-0.864, 0.541, 17.696], [-5.765, 9.922, 17.837], [-0.511, 2.534, 17.83], [-2.254, 4.985, 17.812], [-11.853, 6.227, 17.857], [-4.021, 7.437, 17.854], [-1.925, 6.983, 18.074], [-4.329, 5.441, 17.602], [-0.171, 4.521, 18.082], [-11.494, 8.205, 18.101], [-6.112, 7.929, 17.648], [-5.197, 3.225, 19.202], [-6.954, 5.665, 19.206], [-8.68, 8.146, 19.216], [2.645, 4.444, 19.232], [0.901, 6.921, 19.216], [-4.342, 7.235, 19.881], [-6.074, 9.707, 19.879], [-12.184, 5.998, 19.902], [-0.858, 2.316, 19.889], [-2.598, 4.767, 19.872], [-5.193, 5.0, 21.534], [-6.924, 7.454, 21.523], [-8.672, 9.914, 21.543], [2.658, 6.229, 21.541], [-3.448, 2.537, 21.536], [-7.281, 5.469, 21.284], [-9.014, 7.932, 21.289], [2.318, 4.24, 21.297], [0.571, 6.704, 21.291], [-5.529, 3.012, 21.284], [-3.353, 6.087, 21.283], [-5.092, 8.56, 21.284], [-11.196, 4.855, 21.303], [0.139, 1.165, 21.3], [-1.608, 3.626, 21.288], [-1.516, 7.177, 21.043], [-7.608, 3.486, 21.024], [-9.362, 5.95, 21.032], [-11.102, 8.406, 21.047], [0.228, 4.718, 21.037], [-4.101, 7.418, 22.69], [-5.844, 9.869, 22.708], [-11.95, 6.169, 22.717], [-0.606, 2.483, 22.702], [-2.358, 4.941, 22.685], [-7.62, 5.247, 23.362], [-9.361, 7.694, 23.359], [1.957, 4.03, 23.357], [0.239, 6.48, 23.353], [-5.873, 2.807, 23.358]]}, "structure_relaxed_in_r2scan": {"lattice_angstrom": [[4.358, 6.152, 0.0], [-13.075, 6.152, 0.0], [3.451, -5.747, 40.351]], "species": ["Ti", "Ti", "Ti", "Ti", "Ti", "N", "N", "N", "N", "Ti", "N", "N", "Ti", "N", "Ti", "N", "N", "Ti", "N", "Ti", "Ti", "Ti", "Ti", "Ti", "Ti", "N", "Ti", "Ti", "Ti", "Ti", "Ti", "Ga", "Sb", "Ga", "Sb", "Ga", "Ga", "Sb", "Sb", "Sb", "Sb", "Al", "Sb", "Sb", "Al", "Al", "Sb", "Al", "Ga", "Sb", "Ga", "Sb", "Sb", "Ga", "Ga", "Sb", "Sb", "Al", "Sb", "Al", "Sb", "Al", "Sb", "Al", "Ga", "Sb", "Ga", "Sb", "Ga", "Sb", "Ga", "Sb", "Sb", "Al", "Sb", "Al", "Sb", "Al", "Sb", "Al", "Ga", "Sb", "Ga", "Sb", "Ga", "Sb", "Ga", "Sb", "Sb", "Al", "Sb", "Al", "Sb", "Al", "Sb", "Al", "Ga", "Sb", "Ga", "Sb", "Ga", "Sb", "Ga", "Sb", "Sb", "Al", "Al", "Sb", "Sb", "Al", "Al", "Sb", "Ga", "Sb", "Sb", "Ga", "Ga", "Ga", "Sb", "Sb", "Al", "Sb", "Al", "Sb", "Sb", "Al", "Al", "Sb", "Sb", "Sb", "Sb", "Ga", "Ga", "Al", "Sb", "Ga", "Ga", "Ga", "Ti", "Ti", "Ti", "Ti", "Ti", "Ti", "Ti", "Ti", "Ti", "Ti", "N", "N", "N", "N", "N", "Ti", "Ti", "Ti", "Ti", "Ti", "N", "N", "N", "N", "N", "Ti", "Ti", "Ti", "Ti", "Ti", "Ti", "Ti", "Ti", "Ti", "Ti", "Ti", "Ti", "Ti", "Ti", "Ti", "Ti", "Ti", "Ti", "Ti", "Ti", "N", "N", "N", "N", "N", "N", "N", "N", "N", "N", "Ti", "Ti", "Ti", "Ti", "Ti", "Ti", "Ti", "Ti", "Ti", "Ti", "Ti", "Ti", "Ti", "Ti", "Ti"], "cartesian_positions_angstrom": [[-2.774, 4.03, -15.713], [-1.006, 1.577, -15.715], [-4.52, 6.495, -15.706], [-6.241, 8.942, -15.712], [-7.991, 11.407, -15.677], [-5.879, 10.935, -15.568], [-4.618, 2.907, -15.577], [-11.997, 7.256, -15.537], [-4.132, 8.469, -15.562], [-8.139, 4.308, -15.474], [-0.681, 3.571, -15.5], [-2.421, 6.003, -15.515], [-9.88, 6.773, -15.477], [-8.046, 7.887, -15.532], [-2.04, 7.988, -15.438], [1.529, 6.68, -15.511], [-9.8, 10.348, -15.48], [1.432, 3.108, -15.411], [-6.305, 5.377, -15.496], [-0.29, 5.564, -15.419], [-7.095, 6.678, -14.165], [-8.82, 9.165, -14.107], [-5.248, 4.193, -14.12], [2.48, 5.536, -14.11], [-3.59, 1.858, -14.09], [-3.118, 3.84, -13.622], [-6.067, 10.734, -13.562], [-12.201, 7.105, -13.53], [-4.295, 8.365, -13.548], [-1.16, 3.328, -13.521], [-2.761, 5.759, -13.511], [-0.132, 5.709, -12.633], [1.718, 3.389, -12.492], [-7.754, 4.587, -12.55], [-9.533, 6.922, -12.562], [-5.14, 6.135, -12.192], [-8.452, 11.14, -12.16], [-1.669, 8.145, -12.35], [-6.621, 8.507, -12.028], [-1.599, 1.17, -11.874], [-4.359, 4.674, -9.948], [-2.137, 3.07, -9.898], [-0.127, 4.854, -9.876], [-8.606, 4.529, -9.83], [-6.436, 3.019, -9.763], [2.025, 3.308, -9.712], [-8.723, 10.695, -9.567], [-6.505, 9.262, -9.502], [-4.299, 6.074, -7.66], [-10.899, 7.686, -7.693], [-8.694, 6.112, -7.673], [-2.22, 1.594, -7.65], [-2.173, 7.659, -7.59], [-0.016, 6.18, -7.581], [-0.037, 0.094, -7.559], [-6.485, 7.57, -7.522], [-8.716, 4.62, -5.448], [-6.537, 9.228, -5.448], [-4.358, 4.62, -5.448], [-6.537, 3.076, -5.448], [-8.716, 10.772, -5.448], [2.179, 3.076, -5.448], [0.0, 4.62, -5.448], [-2.179, 3.076, -5.448], [-8.716, 6.152, -3.269], [-6.537, 7.684, -3.269], [-4.358, 6.152, -3.269], [-2.179, 7.684, -3.269], [4.358, 6.152, -3.269], [-10.896, 7.684, -3.269], [0.0, 6.152, -3.269], [-2.179, 1.532, -3.269], [-8.716, 4.62, -1.09], [-6.537, 9.228, -1.09], [-4.358, 4.62, -1.09], [-6.537, 3.076, -1.09], [-8.716, 10.772, -1.09], [2.179, 3.076, -1.09], [0.0, 4.62, -1.09], [-2.179, 3.076, -1.09], [-8.716, 6.152, 1.09], [-6.537, 7.684, 1.09], [-4.358, 6.152, 1.09], [-2.179, 7.684, 1.09], [4.358, 6.152, 1.09], [-10.896, 7.684, 1.09], [0.0, 6.152, 1.09], [-2.179, 1.532, 1.09], [-8.716, 4.62, 3.269], [-6.537, 9.228, 3.269], [-4.358, 4.62, 3.269], [-6.537, 3.076, 3.269], [-8.716, 10.772, 3.269], [2.179, 3.076, 3.269], [0.0, 4.62, 3.269], [-2.179, 3.076, 3.269], [-8.716, 6.152, 5.448], [-6.537, 7.684, 5.448], [-4.358, 6.152, 5.448], [-2.179, 7.684, 5.448], [4.358, 6.152, 5.448], [-10.896, 7.684, 5.448], [0.0, 6.152, 5.448], [-2.179, 1.532, 5.448], [-4.35, 4.592, 7.606], [-6.578, 9.251, 7.6], [-10.893, 9.232, 7.621], [-8.745, 10.814, 7.645], [-8.727, 4.596, 7.6], [-2.187, 9.229, 7.61], [-2.165, 3.064, 7.668], [0.006, 4.64, 7.652], [-4.394, 6.172, 9.728], [-6.563, 7.638, 9.707], [-10.845, 7.605, 9.734], [0.005, 0.061, 9.822], [-0.022, 6.245, 9.791], [-8.687, 6.031, 9.828], [-2.228, 7.715, 9.797], [-2.19, 1.602, 9.948], [2.235, 3.159, 11.72], [-8.644, 10.724, 11.887], [-6.531, 9.128, 11.884], [-4.497, 4.831, 12.009], [0.041, 4.662, 11.924], [-2.288, 3.345, 12.032], [-2.132, 9.228, 11.987], [-8.762, 4.651, 12.154], [-6.658, 7.91, 14.334], [-10.879, 8.723, 14.319], [-1.782, 7.684, 14.246], [-4.885, 5.484, 14.705], [0.516, 5.246, 14.482], [-8.394, 10.616, 14.62], [-2.881, 2.991, 14.789], [-9.36, 6.104, 14.629], [3.147, 6.693, 15.063], [-7.714, 3.858, 15.002], [-5.881, 10.124, 15.873], [-2.186, 5.467, 15.847], [-11.765, 6.626, 15.88], [-4.147, 7.738, 15.906], [-0.224, 2.931, 15.842], [-8.877, 8.326, 16.42], [-5.447, 3.361, 16.412], [0.574, 7.024, 16.436], [-7.055, 5.925, 16.448], [2.361, 4.578, 16.443], [-4.513, 2.182, 17.827], [-9.729, 9.566, 17.81], [-7.984, 7.126, 17.821], [-6.221, 4.656, 17.82], [1.575, 5.873, 17.833], [-2.673, 3.279, 17.769], [-9.806, 6.04, 17.966], [-7.919, 10.657, 17.821], [-3.7, 9.729, 17.918], [-0.94, 0.811, 17.839], [-5.809, 10.205, 17.911], [-0.575, 2.807, 17.855], [-2.316, 5.269, 17.867], [-11.906, 6.5, 17.905], [-4.07, 7.736, 17.938], [-1.975, 7.264, 18.013], [-4.424, 5.74, 17.806], [-0.221, 4.8, 18.0], [-11.544, 8.487, 18.026], [-6.179, 8.205, 17.912], [-5.305, 3.47, 19.253], [-7.084, 5.902, 19.266], [-8.815, 8.38, 19.263], [2.532, 4.686, 19.259], [0.786, 7.158, 19.255], [-4.158, 7.672, 19.957], [-5.883, 10.152, 19.948], [-12.002, 6.434, 19.942], [-0.692, 2.742, 19.918], [-2.431, 5.199, 19.918], [-5.068, 5.394, 21.436], [-6.8, 7.848, 21.414], [-8.552, 10.304, 21.426], [2.779, 6.614, 21.419], [-3.322, 2.928, 21.423], [-7.168, 5.857, 21.35], [-8.903, 8.317, 21.334], [2.425, 4.622, 21.328], [0.68, 7.083, 21.332], [-5.414, 3.396, 21.337], [-3.238, 6.466, 21.344], [-4.971, 8.947, 21.353], [-11.084, 5.238, 21.36], [0.244, 1.542, 21.337], [-1.501, 4.004, 21.332], [-1.422, 7.553, 21.254], [-7.509, 3.86, 21.254], [-9.266, 6.324, 21.251], [-11.014, 8.781, 21.236], [0.317, 5.083, 21.237], [-4.05, 7.742, 22.766], [-5.777, 10.211, 22.777], [-11.886, 6.512, 22.765], [-0.555, 2.81, 22.743], [-2.314, 5.271, 22.744], [-7.302, 5.764, 23.431], [-9.055, 8.214, 23.409], [2.298, 4.533, 23.399], [0.554, 6.999, 23.398], [-5.551, 3.312, 23.422]]}}], "notes_on_the_results": {"notes": ["the search could add or remove atoms at the chemical potentials given, as if from a reservoir, and the interface energy includes what that gained; had the two crystals been their only source, with pure elements left over or the alloy's proportions shifted, the same cells would give 1.54 J/m², or less if those elements reacted in turn"]}, "run_times": ["structure search with the learned potential PET-MAD, 4 runs (162 to 236 atoms): 625 to 1,667 s each on 16 vCPUs (AMD EPYC, Intel Xeon).", "r²SCAN relaxation in our DFT code (208 atoms): 623 s on 60 vCPUs (Intel Xeon).", "r²SCAN single point in our DFT code (208 atoms): 390 s on 60 vCPUs (AMD EPYC)."]}